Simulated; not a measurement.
{"conductor": "Pt2Si (space group I4/mmm)", "space_group": "I4/mmm (139)", "shape": "a free-standing wire along [001]", "atoms_in_the_bare_cut's_repeat": "Pt8Si4", "nominal_diameter_nm_at_r²SCAN's_lattice": 0.63, "series": ["The wires of Pt2Si (space group I4/mmm) along [001]"], "about": "The ballistic conductance counts the channels that are open along the current, with the atoms at rest. It's the most that this perfect periodic structure could pass, with ideal contacts, and isn't a resistivity: a real line conducts far less once it's longer than a mean free path, and roughness can scatter its surface's states most.", "method": "Plane-wave PAW DFT in VASP, in r²SCAN, PBEsol, RPBE and PBEsol+SOC, at 450 eV, with the datasets Si and Pt, about 11 Å of vacuum and no dipole correction. The structure is r²SCAN's, and in PBEsol and RPBE it's scaled evenly to that method's own bulk volume, without being relaxed again. PBEsol+SOC adds spin–orbit coupling to PBEsol's converged potential, without further self-consistency. The self-consistent run, which gives the work function, has a Gaussian smearing of 0.06 eV, and k-points that span 60 Å or more. In its fixed potential we took the bands and their slopes at 41 k-points in r²SCAN, on a mesh that is 4 times as fine near the Fermi level. Our own script then continued each level linearly across its cell of that mesh, found the chemical potential at 300 K, and averaged the number of open channels over the electrons' energies. The bulk's values are calculated likewise, along the same direction. The nominal diameter and cross-section are those of a cylinder that holds the conductor's atoms at the bulk's mean volume for an atom. The excess energy is at 0 K, over as much of the bulk crystal as its atoms make. 1 fΩ m² is 10⁻¹⁵ Ω m², and one quantum is 77.5 µS.", "structure_found_by": "Of the round cuts of about this diameter through the crystal, we took the one that breaks the fewest bonds for its girth and keeps near the formula, by a count of bonds and not by DFT. It keeps r²SCAN's bulk lattice along its axis, in the shortest repeat. PBEsol relaxed all its atoms, both as cut and from a shaken start with no symmetry. The shaken one ended no lower, to within 5 meV, so r²SCAN then relaxed the other. Longer repeats and other packings weren't searched, so it needn't be the lowest form, and a real wire might reconstruct or break up. r²SCAN's relaxation has 0.1 eV of smearing, and k-points that span 80 Å or more. With those it also tried a start with parallel moments and one with mixed signs. No moment of 0.1 μB stayed that lowers the cell by 3 meV, so the final runs start with no spin. r²SCAN was also searched again with its final run's settings, from parallel and mixed moments, and the lowest settled state is taken if it's over 3 meV lower, in that method alone and with no further relaxation.", "tests": "Our sums gave free electrons' exact conductance within 1% in one, two and three dimensions, but they can miscount at a node or a small gap, usually upwards, unless the mesh there is very fine. Several metals' bulk conductances are within about 1% of those that a second code, our DFT code, gave by another method, and CoSi's and CuAl2's within 3%. A finer mesh moved most tested bulks' by at most about 1%. In six wires, of Cu, Ru, Mo, NiAl, CoSi and NbAs, a cutoff of 600 eV, 5 Å more vacuum or denser k-points in the self-consistent run moved r²SCAN's conductance by at most 1.3%, its excess energy by 0.2% and its work function by 0.09 eV (2%). Two other settings matter more. ", "lab_check": "The conductance hasn't been checked against measurements. The work functions missed our check, on 24 clean faces of ten elements, in films of 1.5 nm or more, against Derry, Kern and Worth's recommended values (as arXiv:1902.07811 quotes them). On average r²SCAN's were 0.28 eV (5.9%) off, PBEsol's 0.20 eV (4.2%) and RPBE's 0.41 eV (8.7%), mostly too low, where our mark was 5%. Their changes between faces were 38 to 43% off, against a mark of 35%, though about 89% had the right sign.", "results": {"r²SCAN": {"ballistic_conductance_along": {"[001]": {"in_quanta_of_2e2_over_h": 2.49, "per_area_of_the_cross_section_per_fOhm_m2": 0.62, "the_bulk's_per_fOhm_m2": 0.993, "over_the_bulk's": 0.624, "quanta_with_the_chemical_potential_shifted_by_eV": {"-0.2": 1.97, "-0.1": 1.89, "+0.1": 2.9, "+0.2": 2.3}, "conductivity_over_the_bulk's_if_all_states_had_one_lifetime": 0.223}}, "density_of_states_at_the_chemical_potential_per_eV_and_atom_of_the_conductor": 0.62, "the_bulk's_density_of_states": 0.236, "work_function_eV": 5.03, "excess_energy_eV_per_atom": 1.176, "excess_energy_per_nominal_surface_J_m2": 1.92}, "PBEsol": {"lengths_scaled_by": 0.9962, "ballistic_conductance_along": {"[001]": {"in_quanta_of_2e2_over_h": 2.98, "per_area_of_the_cross_section_per_fOhm_m2": 0.747, "the_bulk's_per_fOhm_m2": 1.0, "over_the_bulk's": 0.745, "quanta_with_the_chemical_potential_shifted_by_eV": {"-0.2": 1.9, "-0.1": 2.1, "+0.1": 2.92, "+0.2": 2.32}, "conductivity_over_the_bulk's_if_all_states_had_one_lifetime": 0.239}}, "density_of_states_at_the_chemical_potential_per_eV_and_atom_of_the_conductor": 0.788, "the_bulk's_density_of_states": 0.248, "work_function_eV": 5.08, "excess_energy_eV_per_atom": 1.251, "excess_energy_per_nominal_surface_J_m2": 2.06}, "RPBE": {"lengths_scaled_by": 1.0118, "ballistic_conductance_along": {"[001]": {"in_quanta_of_2e2_over_h": 2.67, "per_area_of_the_cross_section_per_fOhm_m2": 0.65, "the_bulk's_per_fOhm_m2": 0.97, "over_the_bulk's": 0.669, "quanta_with_the_chemical_potential_shifted_by_eV": {"-0.2": 1.86, "-0.1": 2.03, "+0.1": 2.66, "+0.2": 1.85}, "conductivity_over_the_bulk's_if_all_states_had_one_lifetime": 0.225}}, "density_of_states_at_the_chemical_potential_per_eV_and_atom_of_the_conductor": 0.754, "the_bulk's_density_of_states": 0.258, "work_function_eV": 4.89, "excess_energy_eV_per_atom": 0.923, "excess_energy_per_nominal_surface_J_m2": 1.47}, "PBEsol+SOC": {"lengths_scaled_by": 0.9962, "ballistic_conductance_along": {"[001]": {"in_quanta_of_2e2_over_h": 2.27, "per_area_of_the_cross_section_per_fOhm_m2": 0.57, "the_bulk's_per_fOhm_m2": 0.929, "over_the_bulk's": 0.613, "quanta_with_the_chemical_potential_shifted_by_eV": {"-0.2": 1.63, "-0.1": 2.18, "+0.1": 2.38, "+0.2": 2.73}, "conductivity_over_the_bulk's_if_all_states_had_one_lifetime": 0.194}}, "density_of_states_at_the_chemical_potential_per_eV_and_atom_of_the_conductor": 0.604, "the_bulk's_density_of_states": 0.263}}, "agreement_on_the_conductance_per_area": {"[001]": {"range_across_methods_as_percent_of_their_mean": 27, "it_is": "below the bulk's in every method"}}, "inside_the_wire": {"about": "In r²SCAN. The shares of the conductance along [001] weigh each state by its projections on the atoms' spheres, which favour d orbitals.", "a_bond_joins_atoms_of_the_ideal_cut_within_A": 2.97, "percent_of_the_bulk's_bonds_lost": 42, "mean_change_in_a_bond's_length_percent": -2.0, "widest_distance_across_between_nuclei_A": 4.6, "percent_of_atoms_that_lost_a_bond": 92, "percent_of_the_conductance_on_those": 97}, "structure_in_r²SCAN": {"repeat_A": [[5.9613, 0.0, 0.0]], "currents'_directions": {"[001]": [1.0, 0.0, 0.0]}, "atoms_A": [["Si", 0.0, 4.251, 7.088], ["Pt", 4.531, 4.289, 9.142], ["Pt", 1.43, 4.289, 9.142], ["Pt", 1.43, 2.196, 7.049], ["Pt", 4.531, 2.196, 7.049], ["Pt", 4.561, 4.359, 5.089], ["Pt", 1.401, 4.359, 5.089], ["Pt", 1.401, 6.248, 6.979], ["Pt", 4.561, 6.248, 6.979], ["Si", 2.981, 2.644, 8.695], ["Si", 2.981, 5.974, 8.592], ["Si", 2.981, 2.746, 5.363]]}, "run_times": ["r²SCAN relaxation of a bulk crystal, in VASP, 2 runs (3 atoms): 96 to 104 s each on 16 vCPUs (AMD EPYC, Intel Xeon).", "r²SCAN bands of a bulk crystal, in VASP (3 atoms): 668 s on 32 vCPUs (AMD EPYC).", "PBEsol relaxation of a bulk crystal, in VASP, 2 runs (3 atoms): 15 to 35 s each on 16 vCPUs (AMD EPYC).", "PBEsol bands of a bulk crystal, in VASP (3 atoms): 210 s on 32 vCPUs (AMD EPYC).", "RPBE relaxation of a bulk crystal, in VASP, 2 runs (3 atoms): 19 to 112 s each on 16 vCPUs (AMD EPYC, Intel Xeon).", "RPBE bands of a bulk crystal, in VASP (3 atoms): 232 s on 32 vCPUs (Intel Xeon).", "PBEsol bands with spin–orbit coupling of a bulk crystal, in VASP (3 atoms): 2,504 s on 32 vCPUs (AMD EPYC).", "PBEsol relaxation of a wire, in VASP, 2 runs (12 atoms): 120 to 188 s each on 32 vCPUs (AMD EPYC, Intel Xeon).", "r²SCAN relaxation of a wire, in VASP (12 atoms): 219 s on 32 vCPUs (AMD EPYC).", "r²SCAN single point of a wire, in VASP, 4 runs (12 atoms): 199 to 362 s each on 32 vCPUs (AMD EPYC).", "r²SCAN bands of a wire, in VASP (12 atoms): 583 s on 32 vCPUs (AMD EPYC).", "r²SCAN single point of a bulk crystal, in VASP (3 atoms): 71 s on 16 vCPUs (Intel Xeon).", "PBEsol bands of a wire, in VASP (12 atoms): 199 s on 32 vCPUs (AMD EPYC).", "PBEsol single point of a bulk crystal, in VASP (3 atoms): 35 s on 16 vCPUs (AMD EPYC).", "RPBE bands of a wire, in VASP (12 atoms): 240 s on 32 vCPUs (Intel Xeon).", "RPBE single point of a bulk crystal, in VASP (3 atoms): 47 s on 16 vCPUs (Intel Xeon).", "PBEsol bands with spin–orbit coupling of a wire, in VASP (12 atoms): 689 s on 32 vCPUs (Intel Xeon)."]}